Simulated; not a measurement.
{"formula": "Ba2GaSn6", "space_group": "Fm-3m", "property": "electric field gradients and quadrupole couplings", "method": {"name": "r²SCAN", "program": "dft", "known_error": "In our tests on 74 crystals, 83 quadrupole couplings of various elements lay typically 10% from the measured ones, and within 25% four times in five, though small ones can be far off."}, "notes": ["The gradients are for atoms at rest. Vzz is the tensor's principal value of largest size.", "Spin–orbit coupling is left out, which can move the gradients at and beside Sn. In our tests it moved some heavy elements' by next to nothing, and Bi's in Bi₂Se₃ by over half.", "The remaining notes are on the crystal's structure and ground state.", "r²SCAN puts grey tin, the reference for Sn, about 0.1 eV per atom too far below white tin, the metal (against the real difference in Mehl et al., arXiv:2010.07168). So a metal's formation energy can be about 0.1 eV too high for each Sn atom, as our fit to measured intermetallics also finds, with a wide scatter. That changes its energy above the hull only where elemental Sn is a competing phase."], "structure": {"cell": {"a": 10.397}, "sites": [["Ba", "8c", 0.25, 0.25, 0.25], ["Ga", "4a", 0, 0, 0], ["Sn", "24e", 0.2872, 0, 0]], "relaxed_in": "r²SCAN", "starting_structure": "a calculated one from the Alexandria database"}, "values": {"sites": {"Ba": {"Vzz_1e21_V_per_m2": 0.0}, "Ga": {"Vzz_1e21_V_per_m2": 0.0}, "Sn": {"Vzz_1e21_V_per_m2": 3.29, "asymmetry": 0.0, "Vzz_axis": "along ⟨100⟩ (towards a neighbouring Ga)"}}}, "ground_state": {"method": "r²SCAN", "program": "dft", "energy_above_hull_meV_per_atom": 125, "magnetic_order": "none"}, "notes_on_the_results": {"notes": ["Among the atoms of Sn, Vzz lies along 3 different directions.", "By Löwdin's projections, Sn's p orbital along the axis of Vzz holds 0.79 electrons, and the two across it 0.85 each on average. These counts move charge from anions to cations, so they compare only between sites with like neighbours, and to about 0.03 electron. In our tests an imbalance of under 0.2 electron followed the gradient poorly."]}, "run_times": {"this_property": ["r²SCAN single point with electric field gradients, 2 runs (9 atoms): 20 s (9×9×9 k-mesh) and 28 s (11×11×11 k-mesh) on 4 vCPUs (AMD EPYC).", "r²SCAN single point (9 atoms, 7×7×7 k-mesh): 10 s on 4 vCPUs (AMD EPYC).", "Together these used 3.9 vCPU-minutes."]}}